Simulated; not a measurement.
{"formula": "Ho(SeO3)F", "space_group": "P2_1/c", "property": "effective masses", "method": {"name": "r²SCAN without spin–orbit coupling or phonons, as the bare bands' conductivity masses, averaged over each edge's carriers at 300 K", "program": "Our DFT code and BoltzTraP2 26.3.1"}, "notes": ["A carrier's mass is the harmonic mean over directions.", "The distance to the next band is the least at one k-point, among the states within 0.1 eV of the edge.", "Real 4f levels, which are left out, can lie within the gap, and then take the place of a band edge.", "Coordinates of k are in the reciprocal axes of the conventional cell.", "The remaining notes are on the crystal's structure and ground state.", "Ho is calculated as trivalent, with its 4f electrons held in the core, so their moment and levels are left out. Its PAW file is pslibrary's, regenerated with an added f projector that was set by agreement with VASP.", "The gap in r²SCAN is usually too narrow, but the 4f levels that are left out, above all Pr's and Tb's, can really lie inside a wide gap, and make the real one narrower still."], "caution": "Some of these results are doubtful; see the notes after them.", "values": {"electron_mass_mₑ": 1.6, "electron_masses_by_direction_mₑ": {"at 7° from the normal to the bc plane": 1.0, "along b": 1.7, "at 7° from c": 3.9}, "electron_density_of_states_mass_mₑ": 3.0, "effective_density_of_conduction_states_at_300_K_per_cm3": 1.3e+20, "conduction_bottom_at": "zone-boundary point k = (0, 0.5, 0.5)", "distance_to_the_next_conduction_band_eV": 0.0, "hole_mass_mₑ": 3.4, "hole_masses_by_direction_mₑ": {"at 10° from the normal to the ab plane": 1.6, "along b": 7.5, "at 10° from a": 9.0}, "hole_density_of_states_mass_mₑ": 8.4, "effective_density_of_valence_states_at_300_K_per_cm3": 6.1e+20, "valence_top_at": "near k = (0.35, 0, −0.21)", "distance_to_the_next_valence_band_eV": 0.0}, "structure": {"cell": {"a": 6.551, "b": 6.869, "c": 7.139, "beta": 98.76}, "sites": [["Ho", "4e", 0.1386, 0.141, 0.3241], ["Se", "4e", 0.353, 0.6183, 0.2898], ["O", "4e", 0.1755, 0.0322, 0.649], ["O", "4e", 0.178, 0.6943, 0.7803], ["O", "4e", 0.4854, 0.1849, 0.3606], ["F", "4e", 0.1649, 0.1169, 0.0247]], "relaxed_in": "r²SCAN", "starting_structure": "a calculated one from the Materials Project"}, "ground_state": {"method": "r²SCAN", "program": "our DFT code", "energy_above_hull_meV_per_atom": 0, "magnetic_order_without_4f_moments": "none"}, "notes_on_the_results": {"notes": ["Two bands meet at the conduction bottom.", "HSE06 puts the valence top at Γ, so the holes' masses may differ from these.", "The remaining notes are on the crystal's structure and ground state.", "Learned potentials relaxed some other structures of this formula and put them higher, and DFT didn't calculate them, so one may still be lower."], "on_the_method": {"known_error": "We have no test on bands as narrow as its holes', whose masses depend strongly on the functional, and whose real carriers often hop as small polarons."}}, "run_times": {"this_property": ["Our DFT code, r²SCAN single point with band energies, 5 runs (24 atoms, 36 k-points): from 14 s (bands at 55 k-points) to 28 s (bands at 320 k-points) on 16 vCPUs (AMD EPYC), summing to 1.8 min.", "Our DFT code, r²SCAN single point with band energies, 2 runs (24 atoms, 36 k-points): 15 s (bands at 1 k-point) and 16 s (bands at 5 k-points) on 4 vCPUs (AMD EPYC).", "BoltzTraP2, band interpolation and Boltzmann transport (24 atoms, 8 bands, 570 irreducible k-points): 24 s on 4 vCPUs (AMD EPYC).", "Together these used 33 vCPU-minutes."]}}